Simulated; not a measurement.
{"formula": "SnTeSe4", "space_group": "C2/m", "property": "phonon spectrum", "method": {"name": "harmonic phonons by finite displacements in r²SCAN+rVV10", "program": "The DFT code for the forces and phonopy 4.13 for the interpolation, with our own scripts for the force constants and sums", "known_error": "In our tests of r²SCAN on insulators without moments, the highest optical frequency at Γ, without any longitudinal shift, was typically 1.3% from the measured one (91 crystals) and the entropy at 298 K 1.2% (62), with nine in ten within about 6 and 4%, but one soft polar mode was 30% too low."}, "notes": ["The force constants are from frozen waves at 6 distinct wavevectors, on a superlattice that is at least 7 Å across.", "The LO–TO splitting is from Born charges and ε∞ found by perturbation theory with r²SCAN.", "The optical frequencies at Γ are without the shift of the longitudinal modes.", "The sums over the modes are given whether or not the crystal survives to each temperature, and leave out anharmonicity and thermal expansion.", "An instability between the calculated wavevectors could be missed, as could a weak one to a uniform strain.", "The Debye temperature is that of a Debye spectrum with the same mean frequency, and can lie far from the usual one, which rests on the sound waves.", "The dispersion's lines are in the reciprocal axes of the conventional cell, and run from Γ up to the wave that doubles the primitive cell. A point with * is interpolated, which is least sure for the lowest branches, and can make a real mode imaginary. At ζ = 0 the longitudinal modes have their shift for that direction. On a superlattice under 10 Å across, a low mode with * can be off by half or more, as one was in our test of HfVGe.", "Wavevectors q are in the reciprocal axes of the conventional cell.", "The values leave out spin–orbit coupling."], "caution": "Some of these results are doubtful; see the notes after them.", "structure": {"cell": {"a": 12.688, "b": 3.883, "c": 6.71, "beta": 100.12}, "sites": [["Sn", "2a", 0, 0, 0], ["Te", "2d", 0, 0.5, 0.5], ["Se", "4i", 0.1316, 0, 0.3676], ["Se", "4i", 0.3716, 0, 0.114]], "relaxed_in": "r²SCAN+rVV10", "starting_structure": "a calculated one from the Open Quantum Materials Database"}, "values": {"has_imaginary_modes": false, "highest_frequency_cm-1": 248, "optical_frequencies_at_gamma_cm-1": [61, 68, 76, 98, 112, 125, 131, 145, 145, 149, 150, 163, 176, 209, 243], "highest_longitudinal_frequency_at_gamma_cm-1": 248, "frequencies_at_zone_boundary_cm-1": {"q = (1, 0, 0)": [21, 21, 40, 56, 69, 76, 99, 104, 125, 126, 142, 145, 148, 150, 166, 175, 214, 248], "q = (1, 0, 1/2)": [34, 41, 48, 53, 58, 78, 85, 102, 108, 140, 149, 158, 163, 163, 181, 183, 210, 210], "q = (0, 0, 1/2)": [37, 44, 45, 53, 55, 78, 87, 98, 116, 141, 149, 159, 163, 164, 187, 189, 208, 208], "q = (1/2, 1/2, 0)": [38, 54, 56, 83, 97, 101, 108, 114, 119, 141, 149, 153, 153, 161, 166, 177, 188, 194], "q = (1/2, 1/2, 1/2)": [52, 58, 71, 73, 74, 104, 105, 117, 131, 139, 139, 146, 150, 156, 161, 167, 213, 217]}, "dispersion_cm-1": {"(ζ, 0, 0)": {"ζ = 0": [0, 0, 0, 61, 68, 75, 98, 112, 125, 131, 145, 145, 149, 150, 163, 176, 209, 248], "ζ = 1/4*": [8, 8, 15, 60, 68, 76, 98, 111, 125, 130, 144, 146, 148, 150, 164, 176, 210, 248], "ζ = 1/2*": [15, 15, 28, 59, 69, 76, 98, 108, 124, 129, 143, 147, 147, 150, 165, 176, 212, 248], "ζ = 3/4*": [19, 20, 37, 57, 69, 76, 99, 105, 124, 127, 143, 145, 148, 150, 166, 175, 213, 248], "ζ = 1": [21, 21, 40, 56, 69, 76, 99, 104, 125, 126, 142, 145, 148, 150, 166, 175, 214, 248]}, "(0, ζ, 0)": {"ζ = 0": [0, 0, 0, 61, 72, 98, 112, 124, 125, 131, 145, 149, 150, 163, 176, 195, 209, 243], "ζ = 1/4*": [24, 43, 55, 85, 89, 103, 113, 118, 125, 133, 134, 151, 151, 163, 173, 189, 199, 214], "ζ = 1/2*": [37, 53, 57, 82, 98, 101, 109, 114, 117, 141, 150, 151, 155, 160, 166, 177, 187, 195], "ζ = 3/4*": [31, 45, 56, 83, 92, 104, 113, 116, 126, 129, 138, 148, 150, 162, 170, 185, 192, 216], "ζ = 1": [21, 21, 40, 56, 69, 76, 99, 104, 125, 126, 142, 145, 148, 150, 166, 175, 214, 248]}, "(0, 0, ζ)": {"ζ = 0": [0, 0, 0, 62, 68, 75, 112, 116, 131, 145, 145, 145, 149, 163, 176, 190, 209, 244], "ζ = 1/8*": [7, 14, 25, 60, 66, 73, 113, 113, 124, 144, 146, 147, 154, 164, 175, 191, 210, 240], "ζ = 1/4*": [16, 27, 48, 57, 62, 67, 105, 112, 114, 142, 148, 152, 159, 166, 172, 193, 210, 228], "ζ = 3/8*": [27, 39, 51, 56, 60, 67, 94, 102, 116, 141, 149, 157, 161, 167, 176, 195, 209, 214], "ζ = 1/2": [37, 44, 45, 53, 55, 78, 87, 98, 116, 141, 149, 159, 163, 164, 187, 189, 208, 208]}}, "density_of_states": {"bin_width_cm-1": 20, "percent_of_modes": [1, 4, 12, 7, 9, 14, 10, 16, 12, 7, 7, 1, 0]}, "mean_frequency_cm-1": 124, "mean_frequency_by_element_cm-1": {"Sn": 123, "Te": 112, "Se": 128}, "debye_temperature_of_the_mean_frequency_K": 239, "widest_gap_cm-1": 0, "zero_point_energy_meV_per_atom": 23.1, "vibrational_free_energy_meV_per_atom": {"50 K": 22, "100 K": 16, "200 K": -10, "298 K": -47, "600 K": -205, "1000 K": -474}, "vibrational_entropy_J_per_K_mol_atoms": {"50 K": 6.4, "100 K": 16.7, "200 K": 31.5, "298 K": 41.0, "600 K": 58.1, "1000 K": 70.8}, "isochoric_heat_capacity_J_per_K_mol_atoms": {"50 K": 10.6, "100 K": 18.9, "200 K": 23.1, "298 K": 24.1, "600 K": 24.7, "1000 K": 24.9}, "isochoric_specific_heat_at_298_K_J_per_g_K": 0.257, "mean_on_site_force_constant_N_per_m": {"Sn": 134, "Te": 122, "Se": 86}, "rms_displacement_along_one_axis_at_298_K_Å": {"Sn": 0.116, "Te": 0.121, "Se": 0.118}, "rms_displacement_along_one_axis_at_0_K_Å": {"Sn": 0.041, "Te": 0.041, "Se": 0.046}, "rms_displacement_by_axis_at_298_K_Å": {"Sn": {"a": 0.14, "b": 0.096, "c": 0.111}, "Te": {"a": 0.153, "b": 0.097, "c": 0.109}, "Se": {"a": 0.122, "b": 0.111, "c": 0.123}}}, "ground_state": {"method": "r²SCAN+rVV10", "program": "dft", "energy_above_hull_meV_per_atom": 15, "magnetic_order": "none"}, "notes_on_the_results": {"notes": ["The zone's boundary is listed only where a wave doubles the cell. The softest mode there has 53% of its kinetic energy on Se, 25% on Te and 23% on Sn, and moves the atoms mostly along c.", "The spectrum has no gap wider than 6 cm⁻¹.", "The displacements are rough, since they rest on long waves that slide layers, chains or molecules past one another.", "The remaining notes are on the crystal's structure and ground state.", "The crystal's relaxation began in space group P-1 with 6 atoms in the primitive cell, and ended within 0.03 Å of the higher symmetry of space group C2/m.", "In r²SCAN+rVV10, a gap as narrow as this crystal's is often half the real one, or less."]}, "run_times": {"this_property": ["r²SCAN+rVV10 single point, 59 runs: from 7 s (6 atoms, 384 k-points) to 32 s (12 atoms, 192 k-points) on 16 vCPUs (AMD EPYC), summing to 20 min.", "r²SCAN DFPT permittivity and Born charges with their ground state (6 atoms, 128 k-points, 432-point k-mesh for the density and further k-points of its own for the field's response): 2.5 min on 16 vCPUs (AMD EPYC).", "phonopy, phonon spectrum and thermal properties from given force constants (6 atoms): 2 s on 4 vCPUs (AMD EPYC).", "phonopy, phonon density of states from given force constants (6 atoms): 2 s on 4 vCPUs (AMD EPYC).", "phonopy, phonon dispersion from given force constants (6 atoms): 2 s on 4 vCPUs (AMD EPYC).", "Together these used 6.0 vCPU-hours."]}}